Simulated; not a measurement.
{"formula": "CaInAlS4", "space_group": "Cmcm", "property": "infrared spectrum", "method": {"name": "r²SCAN, from the harmonic vibrations at Γ and the Born charges", "program": "dft", "known_error": "In our tests of r²SCAN on 200 measured infrared and Raman lines of 41 crystals, half of the frequencies were within 1.6% and nine in ten within 7%, soft ones worst, but no intensity was compared with a measurement."}, "notes": ["By symmetry, the optical modes are 6Ag + 5B1g + 2B2g + 5B3g, seen in Raman spectra alone; 6B1u + 7B2u + 5B3u, seen in infrared spectra alone; and 3Au, seen in neither.", "Only a few kinds of bond are examined in naming a mode's motion, so it may also stretch others.", "The lines are at their harmonic, transverse frequencies. Stability away from Γ wasn't calculated. Intensities are areas, averaged over directions and for a mole of the formula as it's written. A relative one has the largest as 100, and is null where symmetry forbids the line. Brackets give the direction of the field that is absorbed. Only the main shares of the kinetic energy are given.", "The remaining notes are on the crystal's structure and ground state.", "The gap in r²SCAN is typically 20 to 30% too narrow, by our tests."], "structure": {"cell": {"a": 7.555, "b": 11.586, "c": 7.733}, "sites": [["Ca", "4a", 0, 0, 0], ["In", "4c", 0, 0.3543, 0.25], ["Al", "4c", 0, 0.6413, 0.25], ["S", "8f", 0, 0.242, 0.5186], ["S", "8g", 0.2287, 0.5123, 0.25]], "relaxed_in": "r²SCAN", "starting_structure": "a calculated one from the Alexandria database"}, "values": {"infrared_active_lines": 18, "strongest_line_cm-1": 426, "its_intensity_km_per_mol": 624, "total_intensity_km_per_mol": 2988, "highest_polar_longitudinal_frequency_cm-1": 502, "lines": [{"frequency_cm-1": 40, "symmetry": "B3g", "relative_intensity": null, "raman_active": true, "kinetic_energy": "In 62%, S 28%"}, {"frequency_cm-1": 46, "symmetry": "Au", "relative_intensity": null, "raman_active": false, "kinetic_energy": "S 94%"}, {"frequency_cm-1": 62, "symmetry": "B1g", "relative_intensity": null, "raman_active": true, "kinetic_energy": "In 83%, S 16%"}, {"frequency_cm-1": 67, "symmetry": "B3u (∥ a)", "relative_intensity": 14, "raman_active": false, "kinetic_energy": "S 70%, In 26%"}, {"frequency_cm-1": 84, "symmetry": "B1u (∥ c)", "relative_intensity": 0, "raman_active": false, "kinetic_energy": "S 35%, Ca 34%, In 31%"}, {"frequency_cm-1": 86, "symmetry": "Ag", "relative_intensity": null, "raman_active": true, "kinetic_energy": "In 68%, S 24%"}, {"frequency_cm-1": 109, "symmetry": "Au", "relative_intensity": null, "raman_active": false, "kinetic_energy": "Ca 58%, S 42%"}, {"frequency_cm-1": 119, "symmetry": "B3u (∥ a)", "relative_intensity": 3, "raman_active": false, "kinetic_energy": "S 35%, In 23%, Al 22%"}, {"frequency_cm-1": 123, "symmetry": "B1g", "relative_intensity": null, "raman_active": true, "kinetic_energy": "S 80%"}, {"frequency_cm-1": 132, "symmetry": "B1u (∥ c)", "relative_intensity": 0, "raman_active": false, "kinetic_energy": "Ca 70%, S 21%"}, {"frequency_cm-1": 140, "symmetry": "B2g", "relative_intensity": null, "raman_active": true, "kinetic_energy": "S 100%"}, {"frequency_cm-1": 152, "symmetry": "B2u (∥ b)", "relative_intensity": 0, "raman_active": false, "kinetic_energy": "In 41%, Ca 29%, S 19%"}, {"frequency_cm-1": 160, "symmetry": "B2g", "relative_intensity": null, "raman_active": true, "kinetic_energy": "S 100%"}, {"frequency_cm-1": 163, "symmetry": "B1g", "relative_intensity": null, "raman_active": true, "kinetic_energy": "S 69%, Al 31%"}, {"frequency_cm-1": 180, "symmetry": "B3g", "relative_intensity": null, "raman_active": true, "kinetic_energy": "S 73%, Al 18%"}, {"frequency_cm-1": 187, "symmetry": "Ag", "relative_intensity": null, "raman_active": true, "kinetic_energy": "S 66%, Al 23%"}, {"frequency_cm-1": 198, "symmetry": "B2u (∥ b)", "relative_intensity": 34, "raman_active": false, "kinetic_energy": "Ca 73%, S 21%"}, {"frequency_cm-1": 217, "symmetry": "B1u (∥ c)", "relative_intensity": 37, "raman_active": false, "kinetic_energy": "Ca 50%, S 34%"}, {"frequency_cm-1": 233, "symmetry": "B2u (∥ b)", "relative_intensity": 11, "raman_active": false, "kinetic_energy": "Ca 68%, S 21%"}, {"frequency_cm-1": 234, "symmetry": "B3u (∥ a)", "relative_intensity": 31, "raman_active": false, "kinetic_energy": "Ca 64%, S 24%"}, {"frequency_cm-1": 234, "symmetry": "Au", "relative_intensity": null, "raman_active": false, "kinetic_energy": "S 64%, Ca 36%"}, {"frequency_cm-1": 241, "symmetry": "B1u (∥ c)", "relative_intensity": 4, "raman_active": false, "kinetic_energy": "S 47%, Ca 28%, Al 16%"}, {"frequency_cm-1": 245, "symmetry": "B3g", "relative_intensity": null, "raman_active": true, "kinetic_energy": "S 81%"}, {"frequency_cm-1": 260, "symmetry": "B3u (∥ a)", "relative_intensity": 24, "raman_active": false, "kinetic_energy": "S 88%"}, {"frequency_cm-1": 264, "symmetry": "B1g", "relative_intensity": null, "raman_active": true, "kinetic_energy": "S 90%"}, {"frequency_cm-1": 285, "symmetry": "Ag", "relative_intensity": null, "raman_active": true, "kinetic_energy": "S 86%"}, {"frequency_cm-1": 305, "symmetry": "B3g", "relative_intensity": null, "raman_active": true, "kinetic_energy": "S 82%, In 18%"}, {"frequency_cm-1": 309, "symmetry": "B1u (∥ c)", "relative_intensity": 30, "raman_active": false, "kinetic_energy": "S 81%"}, {"frequency_cm-1": 313, "symmetry": "B2u (∥ b)", "relative_intensity": 0, "raman_active": false, "kinetic_energy": "S 86%"}, {"frequency_cm-1": 326, "symmetry": "B2u (∥ b)", "relative_intensity": 55, "raman_active": false, "kinetic_energy": "S 81%"}, {"frequency_cm-1": 327, "symmetry": "Ag", "relative_intensity": null, "raman_active": true, "kinetic_energy": "S 91%"}, {"frequency_cm-1": 364, "symmetry": "B2u (∥ b)", "relative_intensity": 0, "raman_active": false, "kinetic_energy": "S 92%"}, {"frequency_cm-1": 367, "symmetry": "Ag", "relative_intensity": null, "raman_active": true, "kinetic_energy": "S 99%"}, {"frequency_cm-1": 387, "symmetry": "B1g", "relative_intensity": null, "raman_active": true, "kinetic_energy": "Al 54%, S 45%", "motion": "stretches Al–S"}, {"frequency_cm-1": 392, "symmetry": "B3u (∥ a)", "relative_intensity": 68, "raman_active": false, "kinetic_energy": "Al 58%, S 41%", "motion": "stretches Al–S"}, {"frequency_cm-1": 426, "symmetry": "B1u (∥ c)", "relative_intensity": 100, "raman_active": false, "kinetic_energy": "Al 60%, S 40%", "motion": "stretches Al–S"}, {"frequency_cm-1": 434, "symmetry": "B3g", "relative_intensity": null, "raman_active": true, "kinetic_energy": "Al 63%, S 37%", "motion": "stretches Al–S"}, {"frequency_cm-1": 459, "symmetry": "Ag", "relative_intensity": null, "raman_active": true, "kinetic_energy": "Al 65%, S 34%", "motion": "stretches Al–S"}, {"frequency_cm-1": 467, "symmetry": "B2u (∥ b)", "relative_intensity": 67, "raman_active": false, "kinetic_energy": "Al 62%, S 37%", "motion": "stretches Al–S"}]}, "ground_state": {"method": "r²SCAN", "program": "dft", "energy_above_hull_meV_per_atom": 35, "magnetic_order": "none"}, "notes_on_the_results": {"notes": ["The Born charges, as means over directions and each element's atoms, are 2.64 for Ca, 2.75 for In, 2.50 for Al and −1.97 for S. A line's dipole needn't follow from the mean Born charges, since their principal values run from 1.89 to 2.96 for Al and from −2.72 to −0.91 for S."]}, "run_times": {"this_property": ["r²SCAN DFPT Γ-point phonons, permittivity and Born charges with their ground state (14 atoms, 48 k-points, further k-points of its own for the field's response): 45 s on 16 vCPUs (AMD EPYC)."]}}